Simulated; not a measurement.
{"formula": "Y2TeSe2", "space_group": "Immm", "property": "point defect", "of": {"defect": "interstitial H"}, "method": {"name": "r²SCAN+rVV10 supercell at one k-point, searched from several starting structures in PBEsol, corrected for its size, and set against HSE06's band edges", "program": "VASP 6.6.1, with our DFT code for the band edges and the permittivity, and pydefect 0.10.1 for the correction", "known_error": "Hydrogen's levels were 0.07 eV from measured ones on average in eight semiconductors; formation energies were 0.5 eV off for Schottky and Frenkel pairs, nearly all in halides, and a like calculation of neutral oxygen vacancies was 0.8 eV off."}, "notes": ["Charges from +1 to −1 were calculated, in a supercell of 50 atoms whose images lie 12.0 Å apart. There, at one mean-value k-point, away from Γ, VASP relaxed ten defect structures with PBEsol, and then, with r²SCAN+rVV10, the best at each charge that the defect held. A relaxation stops, often at its first step in the second functional, once it is predicted to gain under 4 meV more in the first or 8 meV in the second, and that gain is counted. One that runs out of steps may have up to 50 meV left. The size correction (after Kumagai and Oba) uses a static permittivity of 11.9 to 16.4 by axis.", "H₂ is taken as no richer than at 1000 K and 1 bar, and all else is at 0 K.", "Only its likeliest places were calculated, so a lower one may have been missed. Only the nearest neighbours are listed, so longer bonds may be left out.", "The remaining notes are on the crystal's structure and ground state.", "The gap in r²SCAN+rVV10 is typically 20 to 30% too narrow, by our tests.", "With spin–orbit coupling a gap in r²SCAN+rVV10 is usually too narrow, so it needn't be nearer the real one than the gap without."], "values": {"host_band_gap_eV": 2.14, "stable_charges": [1, -1], "transition_levels": [{"charges": "+1/-1", "above_valence_band_eV": 1.4, "below_conduction_band_eV": 0.74}], "formation_energy_with_fermi_level_at_valence_band_top_eV": {"+1": 0.28, "0": 2.25, "-1": 3.08}, "formation_energy_with_fermi_level_in_mid_gap_eV": 1.35, "growth_for_these_energies": {"favours_the_defect": "most", "chemical_potentials_from_elements_at_0_K_eV": {"H": -0.71}, "in_equilibrium_with": ["H₂ gas at 1000 K and 1 bar"]}}, "structure": {"cell": {"a": 4.225, "b": 5.631, "c": 13.301}, "sites": [["Y", "4i", 0, 0, 0.1658], ["Te", "2b", 0, 0.5, 0.5], ["Se", "4j", 0.5, 0, 0.3096]], "relaxed_in": "r²SCAN+rVV10", "starting_structure": "a calculated one, made by putting other elements into a structure from the Materials Project or the Crystallography Open Database and relaxing it with the learned potential PET-OMat"}, "ground_state": {"method": "r²SCAN+rVV10", "program": "our DFT code", "energy_above_hull_meV_per_atom": 14, "magnetic_order": "none"}, "notes_on_the_results": {"notes": ["Aligned by the mean electrostatic potential, HSE06's valence-band top lies 0.25 eV below r²SCAN+rVV10's, and its conduction-band bottom 0.15 eV above r²SCAN+rVV10's, whose gap is 1.74 eV with the supercell's settings. These values leave out spin–orbit coupling, which narrows the ground state's gap by 0.15 eV. Unless it is said below, a deep level stays put while those edges move, so its depth changes by that edge's shift.", "The level (+1/−1) takes more than one electron at once (negative U), and there the charge 0 lies 0.56 eV higher.", "At a charge of +1, it has 1 Te at 1.68 Å. At a charge of −1, it has 2 Y at 2.08 Å, and 2 Te atoms have moved 0.8 Å away from it."]}, "run_times": {"this_property": ["Our DFT code, r²SCAN single point, 2 runs (5 atoms): 6 s (64 k-points) and 6 s (240 k-points) on 4 vCPUs.", "Our DFT code, r²SCAN single point with band energies, 2 runs (5 atoms, 64 k-points): 5 s (bands at 9 k-points) and 10 s (bands at 78 k-points) on 4 vCPUs.", "Our DFT code, HSE06 single point with band energies (5 atoms, 72 k-points, bands at 5 k-points): 83 s on 16 vCPUs (Intel Xeon).", "Our DFT code, r²SCAN single point with band energies (5 atoms, 135 k-points, bands at 4 k-points): 10 s on 4 vCPUs (Intel Xeon).", "Our DFT code, r²SCAN DFPT Γ-point phonons, permittivity and Born charges with their ground state (5 atoms, 96 k-points, further k-points of its own for the field's response): 27 s on 16 vCPUs (Intel Xeon).", "pydefect, finite-size charge corrections, 10 runs: 2 to 3 s each on 4 vCPUs (AMD EPYC), summing to 25 s.", "Its runs, timed or not, include those on the perfect crystal, and any on an element, but not those behind its hull of competing phases."]}}